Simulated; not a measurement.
{"formula": "ScAl3", "space_group": "R-3m", "property": "plasma frequency and Fermi velocity", "method": {"name": "r²SCAN", "program": "The DFT code and BoltzTraP2 26.3.1", "known_error": "In our tests on 28 metals, its plasma frequencies missed the measured ones by 13% in the median and were mostly too high, most of all in the magnets Fe and FeSn, at 1.7 and 2.6 times the measured."}, "notes": ["BoltzTraP2 interpolated the bands from 299 irreducible k-points. The sums over the Fermi surface are at 300 K, without spin–orbit coupling. The plasma frequency is Drude's, unscreened. All electrons are taken to have one mean free path λ, which isn't calculated. Correlations that make electrons heavier are left out."], "structure": {"cell": {"a": 5.84, "c": 20.875}, "sites": [["Sc", "3a", 0, 0, 0], ["Sc", "6c", 0, 0, 0.222], ["Al", "9e", 0.5, 0, 0], ["Al", "18h", 0.1576, 0.8424, 0.5555]], "relaxed_in": "r²SCAN", "starting_structure": "a calculated one from the Alexandria database"}, "values": {"plasma_frequency_eV": 4.14, "rms_fermi_velocity_1e5_m_per_s": 6.25, "resistivity_times_mean_free_path_1e-16_ohm_m2": 19.2, "lowest_plasma_frequency_eV": 3.77, "highest_plasma_frequency_eV": 4.32, "resistivity_times_mean_free_path_along_best_axis_1e-16_ohm_m2": 17.8, "resistivity_times_mean_free_path_along_worst_axis_1e-16_ohm_m2": 22.6}, "ground_state": {"method": "r²SCAN", "program": "dft", "energy_above_hull_meV_per_atom": 26, "magnetic_order": "none"}, "notes_on_the_results": {"notes": ["The plasma frequency is 4.32 eV in the ab plane and 3.77 along c, with a root mean square of 4.14.", "The resistivity times λ is 17.8 × 10⁻¹⁶ Ω m² in the ab plane and 22.6 along c, with a harmonic mean of 19.2.", "The remaining notes are on the crystal's structure and ground state.", "The crystal lies 26 meV per atom above another structure of this formula, one from the Materials Project in space group Pm-3m."]}, "run_times": {"this_property": ["r²SCAN single point with band energies (12 atoms, 245 k-points, bands at 49 k-points): 16 s on 4 vCPUs (Intel Xeon).", "r²SCAN single point with band energies, 4 runs (12 atoms, 245 k-points): from 7 s (bands at 146 k-points) to 11 s (bands at 320 k-points) on 16 vCPUs (AMD EPYC), summing to 39 s.", "BoltzTraP2, band interpolation and Boltzmann transport, 3 runs (12 atoms): from 6 s (4 bands, 299 irreducible k-points) to 8 s (5 bands, 146 irreducible k-points) on 4 vCPUs (AMD EPYC), summing to 21 s.", "Together these used 13 vCPU-minutes."]}}